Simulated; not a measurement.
{"formula": "EuAl2Cl8", "space_group": "P2/c", "property": "band gap and magnetic moments under pressure", "method": {"name": "r²SCAN+rVV10, from cells of slightly less and more volume with the shape and atoms relaxed, at 0 K", "program": "dft", "known_error": "In our tests of r²SCAN on nine mostly stiff crystals without moments, the gap's dE/d ln V was on average 1.0 eV from the measured one and its dE/dP 7 meV per GPa, though a soft crystal's error per GPa can be many times that, and those tests say nothing of a magnet's slopes."}, "notes": ["Its molecules, chains or layers are only weakly bound to one another, so the modulus, and any slope per GPa, is rough.", "The remaining notes are on the crystal's structure and ground state.", "r²SCAN can make the volume of a compound of divalent Eu 5% too small.", "r²SCAN puts europium's filled 4f states too high, so the real gap may be much wider than r²SCAN's.", "r²SCAN+rVV10 can choose the wrong magnetic order, or give one to a crystal that really has none."], "caution": "Some of these results are doubtful; see the notes after them.", "values": {"gap_slope_with_pressure_meV_per_GPa": -71.8, "gap_slope_with_log_volume_eV": 0.98, "least_direct_gap_slope_with_log_volume_eV": 0.96, "log_moment_slope_with_log_volume": 0.0, "hydrostatic_bulk_modulus_GPa": 13.6}, "structure": {"cell": {"a": 6.687, "b": 6.927, "c": 12.783, "beta": 92.29}, "sites": [["Eu", "2e", 0, 0.1696, 0.25], ["Al", "4g", 0.1807, 0.2559, 0.9137], ["Cl", "4g", 0.1242, 0.1697, 0.6185], ["Cl", "4g", 0.2645, 0.4924, 0.3278], ["Cl", "4g", 0.2329, 0.327, 0.076], ["Cl", "4g", 0.351, 0.0086, 0.8676]], "relaxed_in": "r²SCAN+rVV10", "starting_structure": "a calculated one from the Materials Project"}, "ground_state": {"method": "r²SCAN+rVV10", "program": "dft", "energy_above_hull_meV_per_atom": 0, "band_gap_eV": 1.83, "magnetic_order": "ferromagnetic", "kind_of_order_is_decided_in_this_method": false}, "notes_on_the_results": {"notes": ["With 2% less and more volume (steps of 0.02 in ln V), and the shape and atoms relaxed, in the same magnetic order, the pressure changes by +0.31 and −0.24 GPa, which is a bulk modulus of 13.6 GPa. Each 1% of volume changes a by 0.76%, b by 0.20% and c by 0.05%, and the angles too.", "The r²SCAN+rVV10 gap changes by −20 meV when squeezed and by +19 meV when stretched, so dE/d ln V is 0.98 eV and dE/dP is −71.8 meV per GPa.", "The gap stays direct, so the least direct gap has nearly the same slope.", "The integral of the spin density's size, which is 0.65 μB per atom, changes by +0.01% when squeezed and by −0.01% when stretched, so d ln m/d ln V is 0.00. The net moment doesn't change.", "A slope of under 1 eV in the volume is within the method's error, so even its sign is unsure.", "The remaining notes are on the crystal's structure and ground state.", "The magnetic order is undecided, since the lowest states are too close to rank with confidence.", "The gap depends on the order: in r²SCAN+rVV10 and on the same k-points, another state, with opposed spins and no net moment, has a gap that is 0.10 eV wider."]}, "run_times": {"this_property": ["r²SCAN+rVV10 relaxation in a fixed cell, 9 runs (22 atoms, 64 k-points, spin-polarised): from 33 s (1 step) to 78 s (5 steps) on 16 vCPUs (AMD EPYC), summing to 8.4 min.", "r²SCAN+rVV10 single point with band energies, 3 runs (22 atoms, 64 k-points, bands at 38 k-points, spin-polarised): 36 to 39 s each on 16 vCPUs (AMD EPYC), summing to 1.9 min.", "Together these used 2.7 vCPU-hours."]}}